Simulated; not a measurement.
{"formula": "K2TlBSe3", "space_group": "P2_1/m", "property": "relaxed structure and formation energy", "method": {"name": "r²SCAN+rVV10", "program": "our DFT code"}, "notes": ["A learned potential took the relaxation's first steps, and DFT finished it. No distortion of lower symmetry was looked for, except any that an order of spins or orbitals brings, so the crystal may be unstable against one.", "The values with spin–orbit coupling rest on a further run, with no atom moved. All the others leave it out. In our tests on six compounds, our DFT code and VASP differed by 0.01 eV per atom on average in the coupling's effect on the formation energy.", "The hull is built from a list of measured and predicted phases of these elements, in the same method. Most of those were relaxed by a learned potential and then loosely by DFT, which in a few left the potential's cell as it was.", "Without spin–orbit coupling, which lowers free atoms of Tl, Pb, Bi and Po, the cohesive energy is too high.", "A label such as Se1 counts that element's sites, in the structure's order.", "Our list of phases has no other structure of this formula, so none was compared.", "The gap in r²SCAN+rVV10 is typically 20 to 30% too narrow, by our tests."], "values": {"formation_energy_eV_per_atom": -0.841, "energy_above_hull_meV_per_atom": 13, "cohesive_energy_eV_per_atom": 3.5, "band_gap_eV": 2.44, "gap_is_direct": false, "least_direct_gap_eV": 2.52, "density_g_per_cm3": 4.37, "volume_Å3_per_atom": 28.79, "magnetic_order": "none", "formation_energy_with_spin_orbit_eV_per_atom": -0.824, "band_gap_with_spin_orbit_eV": 2.35, "least_direct_gap_with_spin_orbit_eV": 2.36, "dimensions_of_bonding": 3, "is_polar": false, "nearest_neighbours_Å": {"B–Se": 1.96, "Tl–Se": 3.04, "K–Se": 3.3}, "neighbours": {"K": "6 Se at 3.30 to 3.48 Å, 2 K at 3.84 and 3.86 Å and 1 Tl at 3.88 Å", "Tl": "8 Se at 3.04 to 3.98 Å, 2 B at 3.13 and 3.48 Å and 2 K at 3.88 Å", "B": "3 Se (1 at 1.96 and 2 at 1.97 Å) and 1 Tl at 3.13 Å", "Se1": "1 B at 1.96 Å, 2 Tl at 3.26 and 3.54 Å and 4 K (2 at 3.42 and 2 at 3.48 Å)", "Se2": "1 B at 1.97 Å, 1 Tl at 3.04 Å and 4 K at 3.30 to 3.39 Å"}, "shortest_distances_of_other_pairs_Å": {"K–B": 3.55}, "lowest_mixture_of_other_formulas": [{"formula": "K3BSe3", "space_group": "P2_1/c", "share_of_atoms": 0.455, "formation_energy_eV_per_atom": -1.082, "structure_is_by_analogy": true}, {"formula": "KTlSe2", "space_group": "I4/mcm", "share_of_atoms": 0.225, "formation_energy_eV_per_atom": -0.808, "structure_is_from": "the Materials Project"}, {"formula": "K4B9Se9", "space_group": "Cm", "share_of_atoms": 0.191, "formation_energy_eV_per_atom": -0.659, "structure_is_from": "the Materials Project"}, {"formula": "Tl2Se", "space_group": "P3", "share_of_atoms": 0.13, "formation_energy_eV_per_atom": -0.424, "structure_is_by_analogy": true}], "energy_above_that_mixture_meV_per_atom": 13}, "structure": {"cell": {"a": 5.594, "b": 10.957, "c": 6.619, "beta": 96.46}, "sites": [["K", "4f", 0.2244, 0.0486, 0.316], ["Tl", "2e", 0.7147, 0.25, 0.9882], ["B", "2e", 0.1423, 0.25, 0.7218], ["Se", "2e", 0.8544, 0.25, 0.5231], ["Se", "4f", 0.2858, 0.095, 0.8259]], "relaxed_in": "r²SCAN+rVV10", "before_relaxation": {"source": "a calculated one, made by putting other elements into a structure from the Materials Project or the Crystallography Open Database and relaxing it with the learned potential PET-OMat", "space_group": "P2_1/m", "cell": {"a": 5.947, "b": 11.414, "c": 6.676, "beta": 94.51}, "sites": [["K", "4f", 0.207, 0.041, 0.309], ["Tl", "2e", 0.7029, 0.25, 0.9769], ["B", "2e", 0.1662, 0.25, 0.7196], ["Se", "2e", 0.8929, 0.25, 0.5319], ["Se", "4f", 0.3002, 0.0994, 0.8167]]}}, "notes_on_the_results": {"notes": ["Through its 8 Se, Tl shares a face with 1 B, edges with 6 Tl and 1 B, and corners with 2 Tl and 3 B. Through its 3 Se, B shares a face with 1 Tl, an edge with 1 Tl, and corners with 3 Tl. That count leaves out K.", "The formation energy is relative to bcc K, hcp Tl, α-rhombohedral B and trigonal Se.", "No moments survive from a start with parallel spins.", "The band gap is indirect, from a point near k = (0.32, 0, 0.28) to a point near k = (0.27, 0, −0.05). The least direct gap lies at a point near k = (0.29, 0, 0.01). Here k is in the reciprocal axes of the conventional cell."], "on_the_method": {"known_error": "On compounds with a large volume per atom in our tests, it missed measured formation enthalpies by 0.06 eV per atom and volumes by 1.7% on average. Its competing phases and elements may have used any of our builds. Put on one zero, their energies agreed within 0.13 meV per atom in nine of ten, but about one magnetic run in fifty ended in another state."}}, "run_times": {"relaxation_and_ground_state": ["The learned potential PET-MAD, first guess at the structure, which DFT may not use (14 atoms): 17 s on 4 vCPUs (AMD EPYC).", "Our DFT code, r²SCAN+rVV10 single point, 2 runs (14 atoms): 17 s (18 k-points) and 25 s (24 k-points, spin-polarised) on 4 vCPUs (Intel Xeon).", "Our DFT code, r²SCAN+rVV10 single point (14 atoms, 108 k-points): 13 s on 16 vCPUs (Intel Xeon).", "Our DFT code, r²SCAN+rVV10 relaxation, 2 runs (14 atoms): 5 s (36 k-points, 2 steps) and 21 s (24 k-points, 9 steps) on 16 vCPUs (Intel Xeon).", "Our DFT code, r²SCAN+rVV10 single point with band energies, 3 runs (14 atoms, 36 k-points): from 9 s (bands at 41 k-points) to 18 s (bands at 56 k-points) on 16 vCPUs, summing to 37 s.", "Our DFT code, r²SCAN+rVV10+SOC single point with band energies (14 atoms, 18 k-points, bands at 16 k-points): 12 s on 16 vCPUs (Intel Xeon).", "Together these used 27 vCPU-minutes."]}}